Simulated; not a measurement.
{"film": "amorphous Ga–Zn oxide (Ga:Zn = 1:2)", "defect": "an oxygen vacancy", "method": "Plane-wave PAW DFT in VASP 6.6.1, with the potentials In_d, Ga_d_GW, Zn, O and H, at 450 eV, in a periodic amorphous cell of about 72 metal atoms, made self-consistent at the one k-point (¼, ¼, ¼). Each run begins with a rough one in PBEsol, which in a charged cell gives a BRMIX warning, as it starts from neutral atoms. Every run is a single point at a structure that r²SCAN relaxed in our DFT code, in a cell that a learned potential had quenched. A defect's structure is a minimum from a search about one site. It needn't be the lowest there, nor its charge the stable one. The cell has one defect for about 100 O, and a uniform background cancels any charge. Its O are matched to the perfect film's by the least movement, which also names any vacant site, and a distance from the defect is from the nearest of that site and its H. r²SCAN and LAK are meta-GGAs, and HSE06 is a screened hybrid. A hyperfine coupling, as ESR or ENDOR sees it, is between the cell's one unpaired electron and a nucleus, with the atoms at rest, scalar relativity and no spin–orbit coupling. It has an isotropic (Fermi contact) part and a dipolar one, and its principal values include both. The core's polarisation is included for O, and left out for the metals. The nuclear g-factors are 5.586 for ¹H, −0.758 for ¹⁷O, 1.231 for ¹¹⁵In, 1.344 for ⁶⁹Ga and 0.350 for ⁶⁷Zn, from PySCF's table. An atom's spin is that within its own sphere, so the atoms' spins add up to less than one, and H's small sphere holds only about 37% of a neutral H atom's. The spread is the share of the atoms over which the spin lies, by the participation ratio of their spins' sizes. The pattern's standard deviation is that in field of all the ESR lines together, resolved splittings included, from the couplings of all the cell's In, Ga and H, taken as those isotopes, over all directions, at a g of 2 and in a much greater field. It isn't one line's width, and where one nucleus gives most of it, ESR may see separate lines. In, Ga and Zn count as bonded to O within 2.65, 2.35 and 2.5 Å, and to H within 2.45, 2.2 and 2.25, and H to O within 1.3.", "film's_making": "The film is modelled by 7 cubic, periodic and stoichiometric cells of 156 atoms, with no surface and no hydrogen of their own. A learned potential cooled each from a melt, at 30 K/ps from 1,900 to 700 K, at no pressure. Most compositions were cooled more slowly, but those like this one then tend to crystallise. 1 more of this film's cells was dropped for beginning to crystallise. r²SCAN relaxed the cells to zero pressure, though a cube keeps a shear stress of about 1 GPa, and aged them: it put a vacancy (neutral, and +2) or a proton at each O, or a hydride beside each metal atom, relaxed, undid that and relaxed again, and kept any form that was over 0.04 eV lower with no O–O or metal–metal bond. A wider search can still find lower ones. A sputtered or ALD film isn't made so, and its structure may differ.", "known_errors": "Such a form is almost never the stable one, and many sites have none. Of about 2,100, 99% lay over the mean of the two neighbouring charges in HSE06, and a neutral H atom by 1.7 to 3.2 eV. In eight small radicals in r²SCAN, each element's largest principal values were on average within 3% of those of PySCF with all electrons. In another, whose spin lies in a p orbital of O, r²SCAN's isotropic part there was 50% too large, and HSE06's 4%. At a Zn with spin in its d shell, the core's term that is left out can exceed the isotropic coupling. In six defects' cells in r²SCAN, four k-points moved the largest isotropic coupling by at most 3%, though in three the gap closed, so a larger cell, which wasn't tried, might not hold the electron so. LAK's and HSE06's values are at r²SCAN's structure, and would differ at their own. No second code has repeated a film.", "lab_check": "Against the largest principal values at ten nuclei, of interstitial Zn in ZnSe, H in CaF₂, muonium in MgO and the radicals ZnH, GaO and InO, HSE06's median miss was 5%, with eight within 30%, which passes our bars of 15% and three quarters. r²SCAN's was 5%, and LAK's 6%. But the only Ga and In among them, in GaO and InO, were 46 and 68% too small in HSE06, 30 and 44% in r²SCAN, and 10 and 12% in LAK. We found no measured coupling of a vacancy, or in a film.", "series": "Hyperfine couplings: oxygen vacancies in amorphous Ga–Zn oxide (Ga:Zn = 1:2)", "cell": {"name": "cell 7, site 107", "atoms_with_no_defect": "Ga24 Zn48 O84", "side_Å": 12.62, "film's_density_g/cm³": 5.14}, "charge": "+1", "metals_about_the_vacant_site_in_the_perfect_film": "GaZn3", "atoms_within_4_Å_of_the_defect_or_described_below,_by_their_numbers_in_this_cell,_xyz_in_Å": "the vacant site: 0.00 0.00 0.00; Ga 7: -1.31 -0.42 1.08; Zn 57: 1.55 0.25 0.91; Zn 58: 0.70 2.24 -1.09; O 129: 2.47 -0.74 -0.38; Zn 36: 1.57 -0.51 -2.03; O 149: -2.71 -0.32 -0.15; O 126: -1.39 1.19 2.08; O 137: 1.77 2.15 0.44; O 132: 0.65 1.09 -2.61; O 124: 1.48 -0.01 2.78; O 90: -1.63 -1.98 2.00; O 81: 0.21 -1.79 -2.72; O 92: -1.13 2.97 -0.97; Zn 42: 0.24 1.53 3.12; Zn 62: -1.83 2.84 0.93; O 102: 0.38 -3.65 -0.33; Zn 55: -0.54 -3.47 1.37; Ga 6: -0.46 -3.29 -1.94; Zn 48: -0.86 0.71 -3.75; Zn 29: -2.78 2.06 -1.84; Zn 32: -3.27 -2.13 -0.72; Ga 15: -4.19 0.69 0.36; Zn 47: -2.61 -1.96 3.76", "about_this_form": ["The perfect film here is a lower form of the cell, to which the search for this defect led."], "electrons": "one more than O²⁻, OH⁻, H⁻ and H₂ need", "spin's_spread": {"r²SCAN": 0.043, "LAK": 0.043, "HSE06": 0.038}, "atom_with_the_most_spin_in_its_sphere": {"r²SCAN": "Ga 7", "LAK": "Ga 7", "HSE06": "Ga 7"}, "nuclei,_which_are_any_H_and_the_atoms_with_the_most_spin_or_contact_density": [{"nucleus": "⁶⁹Ga of atom 7", "neighbours": "O at 1.83, 1.86 and 1.90 Å; nearest metal Zn at 2.94 Å", "from_the_defect_Å": 1.75, "in_the_perfect_film": "O at 1.81, 1.83, 1.85 and 1.90 Å; nearest metal Ga at 3.13 Å", "moved_from_there_Å": 0.14, "spin_in_s,_p_and_d": {"r²SCAN": "0.092 0.102 0.008", "LAK": "0.095 0.101 0.007", "HSE06": "0.096 0.107 0.011"}, "isotropic_coupling_MHz": {"r²SCAN": 1770, "LAK": 1844, "HSE06": 1821}, "principal_values_MHz": {"r²SCAN": [1701, 1702, 1906], "LAK": [1771, 1772, 1990], "HSE06": [1749, 1750, 1965]}}, {"nucleus": "¹⁷O of atom 126", "neighbours_(and_how_many_O_each_metal_has)": "Ga at 1.90 Å (3 O), Zn at 1.97 Å (4 O), Zn at 2.02 Å (4 O), Zn at 2.05 Å (4 O)", "from_the_defect_Å": 2.77, "in_the_perfect_film": "Ga at 1.90 Å (4 O), Zn at 1.97 Å (4 O), Zn at 2.00 Å (4 O), Zn at 2.05 Å (4 O)", "moved_from_there_Å": 0.07, "spin_in_s,_p_and_d": {"r²SCAN": "0.007 0.060 0.000", "LAK": "0.007 0.062 0.000", "HSE06": "0.008 0.058 0.000"}, "isotropic_coupling_MHz": {"r²SCAN": -62.0, "LAK": -64.1, "HSE06": -64.5}, "principal_values_MHz": {"r²SCAN": [-49.8, -50.0, -86.1], "LAK": [-52.3, -52.5, -87.5], "HSE06": [-52.2, -52.6, -88.8]}}, {"nucleus": "¹⁷O of atom 90", "neighbours_(and_how_many_O_each_metal_has)": "Ga at 1.83 Å (3 O), Zn at 1.95 Å (4 O), Zn at 2.01 Å (4 O)", "from_the_defect_Å": 3.25, "in_the_perfect_film": "Ga at 1.83 Å (4 O), Zn at 1.95 Å (4 O), Zn at 2.01 Å (4 O)", "moved_from_there_Å": 0.07, "spin_in_s,_p_and_d": {"r²SCAN": "0.005 0.062 0.000", "LAK": "0.005 0.065 0.000", "HSE06": "0.005 0.059 0.000"}, "isotropic_coupling_MHz": {"r²SCAN": -46.2, "LAK": -47.6, "HSE06": -43.6}, "principal_values_MHz": {"r²SCAN": [-33.6, -33.9, -71.2], "LAK": [-35.3, -35.8, -71.6], "HSE06": [-30.9, -31.6, -68.2]}}, {"nucleus": "⁶⁷Zn of atom 57", "neighbours": "O at 1.87, 1.89 and 1.97 Å; nearest metal Zn at 2.87 Å", "from_the_defect_Å": 1.81, "in_the_perfect_film": "O at 1.88, 1.90, 1.98 and 2.03 Å; nearest metal Zn at 2.77 Å", "moved_from_there_Å": 0.22, "spin_in_s,_p_and_d": {"r²SCAN": "0.009 0.026 0.021", "LAK": "0.007 0.026 0.021", "HSE06": "0.012 0.028 0.017"}, "isotropic_coupling_MHz": {"r²SCAN": 39.1, "LAK": 30.7, "HSE06": 46.6}, "principal_values_MHz": {"r²SCAN": [29.9, 34.4, 53.1], "LAK": [21.1, 25.5, 45.7], "HSE06": [37.7, 41.3, 60.8]}}, {"nucleus": "⁶⁷Zn of atom 47", "neighbours": "O at 2.00, 2.01, 2.01 and 2.02 Å; nearest metal Zn at 3.09 Å", "from_the_defect_Å": 4.97, "in_the_perfect_film": "O at 2.00, 2.01, 2.01 and 2.02 Å; nearest metal Zn at 3.11 Å", "moved_from_there_Å": 0.05, "spin_in_s,_p_and_d": {"r²SCAN": "0.003 0.003 0.002", "LAK": "0.003 0.003 0.002", "HSE06": "0.003 0.003 0.001"}, "isotropic_coupling_MHz": {"r²SCAN": 12.5, "LAK": 11.5, "HSE06": 11.0}, "principal_values_MHz": {"r²SCAN": [11.6, 11.9, 14.0], "LAK": [10.7, 10.9, 13.1], "HSE06": [10.3, 10.4, 12.3]}}, {"nucleus": "⁶⁹Ga of atom 15", "neighbours": "O at 1.82, 1.83, 1.87 and 1.87 Å; nearest metal Zn at 2.95 Å", "from_the_defect_Å": 4.27, "in_the_perfect_film": "O at 1.81, 1.83, 1.84 and 1.88 Å; nearest metal Zn at 2.96 Å", "moved_from_there_Å": 0.1, "spin_in_s,_p_and_d": {"r²SCAN": "0.003 0.003 0.001", "LAK": "0.002 0.003 0.001", "HSE06": "0.002 0.003 0.001"}, "isotropic_coupling_MHz": {"r²SCAN": 49.4, "LAK": 46.2, "HSE06": 42.1}, "principal_values_MHz": {"r²SCAN": [46.9, 47.5, 53.9], "LAK": [43.4, 43.9, 51.2], "HSE06": [39.8, 40.3, 46.4]}}], "ESR_pattern's_standard_deviation_mT": {"whole": {"r²SCAN": 70.8, "LAK": 73.8, "HSE06": 72.9}, "without_the_nucleus_that_adds_most": {"r²SCAN": 2.4, "LAK": 2.2, "HSE06": 2.1}}, "run_times": ["r²SCAN single point with spin, and hyperfine couplings, in VASP (155 atoms): 902 s on 16 vCPUs (AMD EPYC).", "LAK single point with spin, and hyperfine couplings, in VASP (155 atoms): 2,799 s on 16 vCPUs (AMD EPYC).", "HSE06 single point with spin, and hyperfine couplings, in VASP (155 atoms): 3,260 s on 32 vCPUs (AMD EPYC)."]}